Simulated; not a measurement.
{"material": "amorphous SiO₂/largely crystalline HfO₂ with an oxide layer of 75% Yb and 25% Mg", "family": "dipole layers between amorphous silica and largely crystalline hafnia", "design": {"dopant": "Mg", "codopant": "Yb", "share": 75}, "added_cations_1e14_per_cm2": {"Mg": 1.81, "Yb": 5.44}, "method": "Learned potentials made this structure. NEP89 quenched the two films, and PET-MAD relaxed them, and then, with every mass set to 25 u, melted the middle of the stack at 5000 K, held it at 3200 K for 4.5 ps, cooled it to 1400 K in 9 ps and then to 100 K, and relaxed it. r²SCAN in VASP at 420 eV (PAW, Γ point, dipole correction) then relaxed it for up to 12 steps, towards 0.12 eV/Å. Atoms tagged 0 stayed where the potentials put them, and those tagged 2 moved as one body. A threshold shift is the vacuum step of a blank, which is the same stack with a layer of HfO₂, less this stack's. The learned potential is poor for open 4f shells, so it melted Lu in place of Yb, and only the DFT relaxation tells the two apart. There Yb is trivalent, with its 4f electrons held in the core, so their levels are left out of the gap. Our DFT code has no PAW file of Eu, Gd or Yb with 4f in the core, so VASP calculated these cells. The undoped ones are our DFT code's.", "check_against_measurements": "This method missed its check: for six elements, differences between mean shifts were 0.32 V off, where 0.25 was allowed and predicting no change gives 0.44. That supports a large change's direction, and not its size. The other quantities are unchecked. No measured shift was compared for Yb.", "limits": "There is no silicon channel, gate metal or fixed charge, and the layer was put at the interface by hand. The potentials have no explicit long-range electrostatics. PET-MAD's energies favour large dipoles more than r²SCAN's do, so it probably exaggerates differences between layers. The slab's free faces can set its gap. The melt's height is fixed by an assumed volume for each oxide, which the added thickness mostly repeats.", "note": "This is one small glass. Its step scatters from glass to glass by 0.6 to 1.2 V, depending on the layer, so only the mean of many is a prediction. A state's shares are of its weight inside VASP's PAW spheres, and another division would give other shares.", "zero_of_the_shifts": "The blank only adds HfO₂ to HfO₂, which should shift nothing, yet its vacuum step lies 0.26 ± 0.05 V from that of the stack with no layer, for an unknown cause. So the zero of these shifts is unsure by about that much, and those from the blank were mostly more negative than the measured ones.", "threshold_shift_of_all_cells_V": {"mean": -0.277, "standard_error": 0.067, "cells": 126, "mean_from_the_stack_with_no_layer": -0.003}, "r2SCAN": {"vacuum_step_hafnia_less_silica_eV": -1.099, "slab_gap_eV": 4.212, "highest_filled_state_shares": {"O": 0.92, "Si": 0.0, "Hf": 0.08, "Mg": 0.0, "Yb": 0.0}, "lowest_empty_state_shares": {"O": 0.15, "Si": 0.0, "Hf": 0.75, "Mg": 0.01, "Yb": 0.09}, "threshold_shift_V": -0.561, "largest_force_left_eV_per_angstrom": 0.084, "dopants": {"Mg": {"effective_coordination_number": 4.0, "oxygen_bond_angstrom": 1.998, "share_of_its_oxygens_on_Si": 0.12, "share_of_its_oxygens_on_Hf": 1.0}, "Yb": {"effective_coordination_number": 4.96, "oxygen_bond_angstrom": 2.189, "share_of_its_oxygens_on_Si": 0.48, "share_of_its_oxygens_on_Hf": 0.57}}, "Si_O_Si_bridges": 42, "oxygens_on_one_Si": 12, "O_O_bonds": 0}, "structure_from_the_learned_potentials": {"cell_angstrom": [10.5, 10.5, 29.0], "elements": "O O O O O O Si O O O O Si O Si O O O O O O Si Si O O O Si O O Si Si O O Si O O O Si Si O O O Si O Si O Si O O O O O Si Si Si O O Si Si O Si O Si O Si O O O Si O O O Si O Hf Hf O O Hf O Hf Hf O O Hf O O Hf O O O O O Hf Hf Hf O O O O O O Hf O Hf O O O Hf O Hf O Hf Hf Hf O O Hf O O O O O O Hf O O O O O O O O Hf O O O Hf Hf O O Hf Hf O O Mg O O O Yb Yb Yb Yb O O O O O O O Mg Yb Yb O", "tags": "0111001010010010101010111001010000101100101101000110011100100100110111011222112211222222211111112221222212221112211111212111122211211221212221111111111111111111111", "positions_angstrom": [[5.513, 0.102, 5.644], [9.89, 0.634, 10.119], [9.145, 1.971, 19.538], [6.2, 6.768, 10.498], [1.048, 9.253, 6.408], [4.401, 6.578, 8.532], [4.29, 3.72, 9.753], [0.268, 1.223, 5.603], [6.312, 1.772, 12.571], [9.171, 1.807, 7.589], [7.974, 6.078, 5.475], [5.341, 3.044, 12.275], [6.774, 4.021, 6.453], [9.333, 6.546, 8.216], [5.145, 1.762, 15.664], [2.059, 8.61, 8.721], [2.695, 9.792, 11.42], [5.366, 3.629, 8.535], [9.491, 6.875, 9.764], [2.837, 3.448, 9.094], [5.23, 7.573, 9.468], [8.251, 4.642, 6.253], [4.261, 5.082, 10.653], [7.806, 7.956, 13.21], [6.257, 4.379, 12.037], [6.03, 10.327, 8.658], [4.247, 4.987, 6.49], [6.448, 0.315, 10.131], [10.263, 1.562, 8.742], [2.513, 8.543, 10.298], [8.074, 7.434, 7.662], [4.642, 2.486, 6.236], [9.298, 1.867, 5.969], [9.106, 3.44, 5.531], [8.168, 0.193, 12.094], [2.879, 0.58, 6.143], [6.601, 0.39, 11.747], [0.256, 6.478, 10.706], [4.71, 0.629, 8.117], [7.489, 8.835, 5.548], [4.208, 3.275, 13.412], [4.408, 0.924, 6.527], [1.445, 7.556, 10.98], [3.864, 9.776, 12.613], [7.22, 0.104, 7.604], [5.437, 5.762, 11.611], [5.75, 8.758, 8.421], [9.016, 5.047, 7.643], [2.831, 7.26, 6.587], [1.694, 3.314, 11.485], [0.343, 0.804, 12.714], [1.318, 0.357, 6.523], [1.547, 7.996, 7.314], [1.467, 3.728, 9.981], [9.924, 6.322, 12.086], [1.011, 5.28, 9.976], [7.268, 7.373, 6.228], [4.265, 6.544, 6.91], [5.464, 9.816, 12.268], [5.257, 3.793, 6.922], [1.049, 0.831, 8.06], [7.173, 5.402, 16.174], [5.643, 7.14, 6.268], [7.098, 10.354, 5.993], [4.626, 2.577, 10.872], [4.071, 8.158, 10.427], [0.276, 7.023, 7.596], [9.76, 0.108, 11.698], [8.597, 5.239, 15.491], [0.216, 2.992, 9.284], [8.124, 0.929, 5.331], [9.307, 7.657, 12.806], [3.357, 5.408, 15.353], [0.386, 1.883, 23.238], [0.386, 7.138, 23.237], [5.639, 3.036, 23.66], [2.135, 10.355, 15.858], [5.619, 8.949, 17.908], [9.14, 8.288, 23.661], [9.137, 9.723, 22.133], [0.516, 0.969, 19.552], [9.063, 7.268, 19.698], [2.131, 8.286, 23.663], [7.386, 7.139, 23.242], [7.386, 0.634, 21.652], [3.885, 0.634, 21.65], [2.136, 4.472, 22.14], [5.637, 8.287, 23.669], [9.137, 5.845, 23.61], [5.853, 4.694, 19.944], [5.468, 1.986, 19.567], [1.894, 4.836, 19.951], [3.823, 3.566, 15.448], [0.326, 5.969, 19.555], [7.389, 0.843, 19.472], [3.926, 8.029, 17.137], [7.39, 3.36, 21.845], [3.886, 5.885, 21.655], [0.389, 5.877, 21.657], [1.434, 7.876, 15.962], [0.388, 3.351, 21.848], [3.886, 7.136, 23.241], [5.633, 0.596, 23.607], [2.135, 9.721, 22.132], [0.818, 7.696, 18.542], [0.386, 8.601, 21.838], [2.139, 5.844, 23.611], [5.638, 4.476, 22.136], [2.012, 2.63, 15.117], [2.145, 8.907, 17.485], [6.451, 6.815, 15.87], [5.636, 9.724, 22.137], [9.14, 4.474, 22.139], [7.419, 6.063, 19.624], [5.843, 9.441, 15.771], [9.136, 4.682, 19.932], [5.655, 3.582, 18.347], [5.608, 9.939, 19.832], [2.134, 3.033, 23.668], [7.468, 4.997, 17.821], [3.887, 3.359, 21.851], [0.33, 10.254, 17.893], [0.551, 2.412, 17.962], [3.827, 0.741, 19.594], [6.077, 4.142, 16.008], [9.135, 0.593, 23.605], [3.887, 8.607, 21.852], [0.386, 0.627, 21.653], [6.275, 7.404, 18.845], [10.072, 7.561, 14.249], [7.385, 5.886, 21.657], [8.964, 7.723, 16.815], [9.41, 8.786, 18.439], [9.137, 3.035, 23.665], [5.634, 5.845, 23.61], [9.048, 2.494, 16.193], [7.387, 1.89, 23.234], [9.212, 3.381, 18.028], [7.385, 8.608, 21.85], [2.135, 0.591, 23.604], [3.885, 1.886, 23.236], [4.188, 0.084, 15.492], [2.178, 9.925, 19.847], [0.083, 4.995, 17.75], [2.1, 3.565, 18.536], [7.238, 2.348, 17.934], [3.498, 8.777, 13.868], [9.726, 10.128, 15.181], [4.496, 7.056, 14.884], [0.305, 1.292, 16.087], [2.076, 2.107, 13.026], [0.941, 9.193, 14.314], [3.588, 0.65, 13.469], [4.014, 10.49, 17.68], [4.956, 6.494, 12.922], [7.56, 9.917, 17.971], [9.151, 10.049, 20.037], [2.294, 1.992, 19.701], [3.808, 3.502, 17.574], [7.08, 2.344, 15.897], [7.971, 8.713, 15.198], [10.368, 6.336, 16.038], [10.037, 8.994, 12.078]]}, "structure_after_r2SCAN": {"cell_angstrom": [10.5, 10.5, 29.0], "elements": "O O O O O O Si O O O O Si O Si O O O O O O Si Si O O O Si O O Si Si O O Si O O O Si Si O O O Si O Si O Si O O O O O Si Si Si O O Si Si O Si O Si O Si O O O Si O O O Si O Hf Hf O O Hf O Hf Hf O O Hf O O Hf O O O O O Hf Hf Hf O O O O O O Hf O Hf O O O Hf O Hf O Hf Hf Hf O O Hf O O O O O O Hf O O O O O O O O Hf O O O Hf Hf O O Hf Hf O O Mg O O O Yb Yb Yb Yb O O O O O O O Mg Yb Yb O", "tags": "0111001010010010101010111001010000101100101101000110011100100100110111011222112211222222211111112221222212221112211111212111122211211221212221111111111111111111111", "positions_angstrom": [[5.513, 0.102, 5.644], [9.846, 0.634, 10.074], [9.038, 2.05, 19.266], [6.211, 6.755, 10.474], [1.048, 9.253, 6.408], [4.401, 6.578, 8.532], [4.288, 3.721, 9.739], [0.268, 1.223, 5.603], [6.313, 1.79, 12.56], [9.171, 1.807, 7.589], [7.974, 6.078, 5.475], [5.34, 3.055, 12.231], [6.774, 4.021, 6.453], [9.333, 6.546, 8.216], [5.04, 1.833, 15.526], [2.059, 8.61, 8.721], [2.681, 9.856, 11.301], [5.366, 3.629, 8.535], [9.507, 6.928, 9.75], [2.837, 3.448, 9.094], [5.236, 7.572, 9.464], [8.251, 4.642, 6.253], [4.259, 5.08, 10.637], [7.741, 7.929, 12.989], [6.26, 4.389, 12.009], [6.03, 10.327, 8.658], [4.247, 4.987, 6.49], [6.457, 0.354, 10.111], [10.263, 1.562, 8.742], [2.52, 8.544, 10.276], [8.074, 7.434, 7.662], [4.642, 2.486, 6.236], [9.298, 1.867, 5.969], [9.106, 3.44, 5.531], [8.164, 0.208, 12.082], [2.879, 0.58, 6.143], [6.6, 0.408, 11.724], [0.29, 6.482, 10.658], [4.71, 0.629, 8.117], [7.489, 8.835, 5.548], [4.158, 3.317, 13.302], [4.408, 0.924, 6.527], [1.487, 7.538, 10.991], [3.846, 9.809, 12.499], [7.22, 0.104, 7.604], [5.432, 5.771, 11.591], [5.75, 8.758, 8.421], [9.016, 5.047, 7.643], [2.831, 7.26, 6.587], [1.622, 3.44, 11.46], [0.365, 0.758, 12.629], [1.318, 0.357, 6.523], [1.547, 7.996, 7.314], [1.453, 3.776, 9.928], [9.942, 6.273, 12.019], [1.022, 5.331, 9.831], [7.268, 7.373, 6.228], [4.265, 6.544, 6.91], [5.46, 9.827, 12.212], [5.257, 3.793, 6.922], [1.049, 0.831, 8.06], [7.074, 5.466, 15.917], [5.643, 7.14, 6.268], [7.098, 10.354, 5.993], [4.627, 2.562, 10.838], [4.079, 8.159, 10.428], [0.276, 7.023, 7.596], [9.737, 0.096, 11.633], [8.508, 5.33, 15.248], [0.214, 2.996, 9.266], [8.124, 0.929, 5.331], [9.252, 7.629, 12.64], [3.208, 5.455, 15.236], [0.26, 1.995, 22.949], [0.261, 7.25, 22.947], [5.513, 3.148, 23.37], [2.026, 10.413, 15.64], [5.519, 9.049, 17.716], [9.015, 8.399, 23.372], [9.012, 9.835, 21.843], [0.399, 1.056, 19.283], [8.945, 7.344, 19.427], [2.006, 8.397, 23.373], [7.26, 7.251, 22.952], [7.26, 0.746, 21.362], [3.76, 0.745, 21.36], [2.011, 4.584, 21.85], [5.511, 8.399, 23.38], [9.011, 5.957, 23.32], [5.749, 4.786, 19.672], [5.367, 2.071, 19.318], [1.764, 4.932, 19.69], [3.728, 3.629, 15.29], [0.198, 6.053, 19.294], [7.285, 0.937, 19.21], [3.824, 8.14, 16.93], [7.264, 3.472, 21.556], [3.761, 5.997, 21.365], [0.264, 5.988, 21.368], [1.365, 7.931, 15.759], [0.262, 3.462, 21.558], [3.76, 7.248, 22.952], [5.508, 0.708, 23.317], [2.01, 9.832, 21.842], [0.694, 7.776, 18.301], [0.261, 8.712, 21.549], [2.014, 5.955, 23.322], [5.512, 4.588, 21.846], [1.963, 2.645, 14.945], [2.027, 8.997, 17.27], [6.342, 6.879, 15.641], [5.51, 9.836, 21.848], [9.015, 4.586, 21.849], [7.313, 6.135, 19.345], [5.748, 9.529, 15.584], [9.015, 4.766, 19.663], [5.562, 3.654, 18.102], [5.48, 10.034, 19.581], [2.009, 3.144, 23.378], [7.368, 5.07, 17.56], [3.761, 3.47, 21.561], [0.212, 10.327, 17.64], [0.434, 2.479, 17.694], [3.704, 0.878, 19.335], [5.976, 4.205, 15.757], [9.01, 0.705, 23.316], [3.762, 8.719, 21.563], [0.26, 0.738, 21.364], [6.18, 7.482, 18.58], [9.983, 7.619, 14.09], [7.26, 5.998, 21.368], [8.854, 7.796, 16.59], [9.296, 8.866, 18.194], [9.011, 3.147, 23.375], [5.509, 5.957, 23.32], [8.941, 2.561, 15.948], [7.261, 2.002, 22.945], [9.107, 3.447, 17.767], [7.26, 8.719, 21.561], [2.01, 0.703, 23.314], [3.76, 1.998, 22.946], [4.101, 0.161, 15.346], [2.062, 10.033, 19.572], [-0.024, 5.052, 17.515], [1.964, 3.662, 18.274], [7.139, 2.428, 17.695], [3.394, 8.812, 13.712], [9.619, 10.146, 14.98], [4.332, 7.119, 14.799], [0.186, 1.335, 15.842], [2.077, 2.129, 12.888], [0.864, 9.231, 14.106], [3.605, 0.698, 13.326], [3.89, 10.58, 17.463], [4.906, 6.513, 12.876], [7.446, 9.998, 17.742], [9.041, 10.141, 19.767], [2.16, 2.089, 19.441], [3.712, 3.558, 17.38], [6.979, 2.393, 15.657], [7.856, 8.743, 14.971], [10.286, 6.416, 15.838], [9.998, 8.972, 11.92]]}, "run_times": ["melt and quench of 2 cells with the learned potential PET-MAD, 64 runs (163 atoms): 2,110 to 5,695 s each on 4 vCPUs (AMD EPYC, Intel Xeon).", "r²SCAN relaxation in VASP, 128 runs (163 atoms): 940 to 15,876 s each on 16 vCPUs (AMD EPYC, Intel Xeon).", "HSE06 single point in VASP, 4 runs (163 atoms): 1,570 to 2,206 s each on 16 vCPUs (AMD EPYC)."]}